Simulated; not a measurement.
{"material": "amorphous P₂Zr₂O₉ on GaAs", "family": "amorphous insulators on silicon, germanium and other cubic channels", "design": {"channel": "GaAs", "host": "Zr", "guest": "P", "share": 0.5, "nitrogen": 0}, "what": "one cell of amorphous P₂Zr₂O₉", "formula": "Zr16O72P16", "method": "Quenched from the melt with the learned potential PET-MAD, which also gave the vibrations, and relaxed with its cell in r²SCAN (our DFT code). The gap with vibrations is from one snapshot, so its difference from the gap at rest is noisy. A gap is at Γ. It passes over one filled level for every 20 anions, and up to as many empty ones that are spread over fewer than ten atoms. The optical permittivity is from r²SCAN in VASP.", "check_against_measurements": {"summary": "This method failed its check, against internal photoemission from one group on 12 channels and photoemission from seven groups on silicon. Between channels, a change in the insulator's conduction edge over the channel's valence edge was 0.68 eV off (root mean square), where 0.5 was allowed and predicting no change gives 0.70. A change of insulator was 0.69 eV off for electrons, against 0.64, and 0.87 for holes, against 0.92. Without silica, both were about twice as far off as predicting no change. Against internal photoemission, the conduction edges of insulators other than silica lay 0.5 eV too low on silicon, on average, and 0.5 eV too high on germanium. Barriers for holes were 0.7 eV too high on average, and Al₂O₃'s and HfO₂'s on silicon 0.9 to 2.3 eV too high. Nine of the alloy channels weren't compared, SiGe among them. The channel's gap, which the barrier for electrons subtracts, is unchecked, as are the density, the permittivity and the bonds.", "properties": {}}, "caveats": ["By our own rule, a cell is partly crystallised if its cations' strongest Bragg peak is over half a perfect crystal's. Glassy ones have 0.15 to 0.4 of it, and some lie between.", "The hybrid's gaps of these glasses can miss those of real films by about 2 eV either way. Silica's is 9.9 eV against a measured 8.9 (Afanas'ev and Stesmans, 2000)."], "quench_ps": 14.1, "partly_crystallised": false, "density_g_cm3": 3.253, "optical_permittivity_zz": 2.934, "gap_ev": {"r2scan": 5.062, "hse06": 6.245, "dielectric_dependent_pbe0": 7.942, "dielectric_dependent_pbe0_with_vibrations": 7.597}, "cations": {"P": {"anions_around": 4.0, "median_bond_angstrom": 1.532}, "Zr": {"anions_around": 6.125, "median_bond_angstrom": 2.116}}, "largest_force_left_ev_angstrom": 0.017, "structure_from_learned_potential": {"lattice_angstrom": [[11.731, 0.0, 0.0], [0.0, 11.731, 0.0], [0.0, 0.0, 11.731]], "sites_fractional": [["O", 0.3152, 0.0439, 0.6131], ["O", 0.6337, 0.6085, 0.3343], ["O", 0.9151, 0.6323, 0.7778], ["O", 0.5011, 0.1172, 0.4151], ["O", 0.7396, 0.5544, 0.1238], ["O", 0.6117, 0.7766, 0.4709], ["O", 0.2315, 0.2955, 0.1949], ["O", 0.9082, 0.5492, 0.9796], ["Zr", 0.7246, 0.4553, 0.9825], ["O", 0.4452, 0.4868, 0.4866], ["Zr", 0.3159, 0.2172, 0.6654], ["O", 0.5817, 0.4082, 0.0551], ["O", 0.8865, 0.3363, 0.2102], ["Zr", 0.0487, 0.5549, 0.6557], ["Zr", 0.891, 0.2766, 0.5743], ["O", 0.6133, 0.2784, 0.4636], ["P", 0.402, 0.4943, 0.3651], ["O", 0.1556, 0.6919, 0.7011], ["O", 0.9566, 0.7558, 0.1241], ["O", 0.5593, 0.6509, 0.7205], ["P", 0.5621, 0.1718, 0.5191], ["P", 0.6719, 0.7258, 0.3683], ["Zr", 0.717, 0.9804, 0.2551], ["O", 0.4803, 0.204, 0.6139], ["O", 0.7695, 0.58, 0.5836], ["O", 0.0299, 0.1643, 0.2311], ["P", 0.2827, 0.717, 0.7046], ["O", 0.2989, 0.8353, 0.6389], ["O", 0.134, 0.0761, 0.8129], ["O", 0.3376, 0.7195, 0.8215], ["P", 0.8145, 0.3886, 0.3066], ["O", 0.6871, 0.379, 0.276], ["O", 0.259, 0.2927, 0.51], ["O", 0.8876, 0.925, 0.9048], ["O", 0.4245, 0.202, 0.1867], ["O", 0.5335, 0.8293, 0.9487], ["P", 0.9872, 0.5942, 0.8839], ["O", 0.187, 0.9017, 0.9587], ["O", 0.3763, 0.3716, 0.7162], ["P", 0.9769, 0.0761, 0.1565], ["O", 0.3569, 0.1877, 0.8334], ["O", 0.271, 0.4571, 0.3687], ["O", 0.8761, 0.0131, 0.2085], ["Zr", 0.5647, 0.5322, 0.1855], ["Zr", 0.0278, 0.8543, 0.999], ["P", 0.8358, 0.6807, 0.5359], ["P", 0.5681, 0.9461, 0.9923], ["O", 0.4662, 0.4056, 0.2889], ["O", 0.4977, 0.9222, 0.6176], ["O", 0.0492, 0.5099, 0.178], ["Zr", 0.9098, 0.5992, 0.1629], ["O", 0.7618, 0.2729, 0.686], ["Zr", 0.7261, 0.6423, 0.7521], ["Zr", 0.2903, 0.0302, 0.9205], ["O", 0.7381, 0.9625, 0.4221], ["O", 0.3397, 0.6306, 0.6266], ["O", 0.6682, 0.1379, 0.2374], ["O", 0.447, 0.505, 0.8514], ["O", 0.0455, 0.3101, 0.0343], ["O", 0.9764, 0.2188, 0.8523], ["O", 0.065, 0.505, 0.8287], ["O", 0.6595, 0.5997, 0.9096], ["Zr", 0.4419, 0.337, 0.8825], ["P", 0.3786, 0.9428, 0.6642], ["O", 0.7659, 0.4573, 0.7937], ["O", 0.6537, 0.0967, 0.5722], ["O", 0.8402, 0.3187, 0.4171], ["O", 0.4139, 0.6009, 0.2967], ["O", 0.3541, 0.3275, 0.0278], ["P", 0.6879, 0.3644, 0.7412], ["O", 0.0539, 0.6965, 0.9268], ["O", 0.7677, 0.9715, 0.7241], ["O", 0.6193, 0.9445, 0.1101], ["O", 0.737, 0.7938, 0.8375], ["O", 0.2665, 0.135, 0.058], ["O", 0.7954, 0.7812, 0.612], ["O", 0.166, 0.4815, 0.5513], ["Zr", 0.558, 0.2426, 0.2968], ["O", 0.9234, 0.1345, 0.0425], ["O", 0.8349, 0.3126, 0.9729], ["P", 0.7718, 0.9186, 0.8416], ["O", 0.8061, 0.7118, 0.4093], ["Zr", 0.6732, 0.922, 0.5686], ["O", 0.6751, 0.9855, 0.9123], ["O", 0.0578, 0.9867, 0.113], ["O", 0.6822, 0.8019, 0.2649], ["O", 0.0897, 0.3557, 0.3932], ["O", 0.6186, 0.3157, 0.8428], ["Zr", 0.4609, 0.5143, 0.6617], ["P", 0.0699, 0.1756, 0.7615], ["Zr", 0.4932, 0.6641, 0.9102], ["P", 0.9466, 0.2511, 0.9793], ["O", 0.152, 0.2701, 0.7298], ["P", 0.32, 0.2379, 0.1188], ["O", 0.993, 0.1539, 0.6562], ["O", 0.9637, 0.6594, 0.5407], ["O", 0.8561, 0.5118, 0.3192], ["O", 0.6107, 0.4214, 0.6556], ["O", 0.3798, 0.9525, 0.7926], ["P", 0.1946, 0.3925, 0.4604], ["O", 0.9576, 0.4109, 0.6222], ["Zr", 0.0669, 0.3466, 0.2125], ["O", 0.4683, 0.0274, 0.9829], ["O", 0.4853, 0.6239, 0.0716]]}, "structure_after_r2scan": {"lattice_angstrom": [[11.33, -0.216, -0.41], [-0.216, 11.915, 0.231], [-0.41, 0.231, 11.771]], "sites_fractional": [["O", 0.3147, 0.0558, 0.6003], ["O", 0.6368, 0.6109, 0.3244], ["O", 0.9155, 0.6319, 0.7819], ["O", 0.489, 0.1496, 0.4301], ["O", 0.7451, 0.5484, 0.1202], ["O", 0.5998, 0.7648, 0.4653], ["O", 0.2438, 0.2851, 0.2022], ["O", 0.9176, 0.5412, 0.9833], ["Zr", 0.7315, 0.4419, 0.9882], ["O", 0.4509, 0.5108, 0.481], ["Zr", 0.3233, 0.2233, 0.6681], ["O", 0.5719, 0.4053, 0.0489], ["O", 0.8843, 0.3562, 0.1952], ["Zr", 0.0437, 0.5363, 0.6575], ["Zr", 0.8491, 0.2716, 0.5692], ["O", 0.6582, 0.2661, 0.488], ["P", 0.4029, 0.4991, 0.3581], ["O", 0.1526, 0.6794, 0.7043], ["O", 0.9755, 0.7433, 0.1319], ["O", 0.5592, 0.6615, 0.7103], ["P", 0.5706, 0.1752, 0.5379], ["P", 0.6646, 0.7273, 0.3653], ["Zr", 0.7208, 0.9835, 0.2673], ["O", 0.4991, 0.22, 0.629], ["O", 0.7655, 0.5733, 0.5747], ["O", 0.0338, 0.1613, 0.2197], ["P", 0.2776, 0.7256, 0.6962], ["O", 0.2694, 0.849, 0.637], ["O", 0.1231, 0.0807, 0.8079], ["O", 0.3516, 0.7348, 0.8079], ["P", 0.8254, 0.3922, 0.3019], ["O", 0.6893, 0.3835, 0.2772], ["O", 0.2729, 0.305, 0.5109], ["O", 0.881, 0.894, 0.9144], ["O", 0.4416, 0.2109, 0.1746], ["O", 0.5185, 0.8351, 0.9726], ["P", 0.995, 0.5907, 0.888], ["O", 0.1934, 0.9079, 0.9623], ["O", 0.3791, 0.3803, 0.7137], ["P", 0.9829, 0.0676, 0.149], ["O", 0.3564, 0.2026, 0.8382], ["O", 0.2658, 0.4671, 0.367], ["O", 0.875, 0.0122, 0.2009], ["Zr", 0.5667, 0.5301, 0.1759], ["Zr", 0.0379, 0.8443, 0.0062], ["P", 0.8353, 0.6785, 0.538], ["P", 0.5679, 0.9515, 0.9963], ["O", 0.4657, 0.403, 0.3036], ["O", 0.4812, 0.9118, 0.6178], ["O", 0.0732, 0.5033, 0.1795], ["Zr", 0.9281, 0.5873, 0.1643], ["O", 0.7398, 0.2699, 0.7009], ["Zr", 0.7267, 0.6181, 0.7438], ["Zr", 0.2919, 0.04, 0.9175], ["O", 0.7362, 0.9552, 0.4371], ["O", 0.3346, 0.6526, 0.6129], ["O", 0.6721, 0.1383, 0.2686], ["O", 0.4344, 0.5254, 0.8436], ["O", 0.0484, 0.3083, 0.0325], ["O", 0.979, 0.2306, 0.8443], ["O", 0.0669, 0.5019, 0.8348], ["O", 0.6625, 0.5739, 0.8973], ["Zr", 0.4374, 0.3623, 0.8923], ["P", 0.3653, 0.9502, 0.6591], ["O", 0.7878, 0.4453, 0.805], ["O", 0.6434, 0.0778, 0.5842], ["O", 0.859, 0.31, 0.4013], ["O", 0.4116, 0.5935, 0.2714], ["O", 0.3368, 0.3378, 0.0254], ["P", 0.6873, 0.3675, 0.754], ["O", 0.067, 0.6911, 0.9333], ["O", 0.7603, 0.9437, 0.7294], ["O", 0.6303, 0.966, 0.112], ["O", 0.7024, 0.7748, 0.8488], ["O", 0.2659, 0.1379, 0.0553], ["O", 0.7939, 0.7675, 0.6181], ["O", 0.1606, 0.477, 0.5485], ["Zr", 0.5634, 0.2481, 0.3053], ["O", 0.9381, 0.1201, 0.0241], ["O", 0.8295, 0.2928, 0.9711], ["P", 0.7582, 0.8942, 0.8493], ["O", 0.8044, 0.7208, 0.4124], ["Zr", 0.6617, 0.9042, 0.5735], ["O", 0.6738, 0.9734, 0.9109], ["O", 0.0618, 0.9754, 0.1216], ["O", 0.6664, 0.812, 0.2667], ["O", 0.0899, 0.3485, 0.3875], ["O", 0.6128, 0.328, 0.8538], ["Zr", 0.4502, 0.5296, 0.6556], ["P", 0.0584, 0.1792, 0.7514], ["Zr", 0.5142, 0.6808, 0.8955], ["P", 0.949, 0.2439, 0.9709], ["O", 0.1464, 0.2676, 0.7093], ["P", 0.3218, 0.2409, 0.1147], ["O", 0.9633, 0.1564, 0.6538], ["O", 0.9667, 0.6571, 0.5475], ["O", 0.8716, 0.5125, 0.3231], ["O", 0.6154, 0.4482, 0.6744], ["O", 0.3718, 0.9675, 0.7862], ["P", 0.1944, 0.3958, 0.4595], ["O", 0.9345, 0.4035, 0.6179], ["Zr", 0.0777, 0.3406, 0.2085], ["O", 0.4731, 0.0374, 0.9769], ["O", 0.5027, 0.6243, 0.0547]]}, "run_times": ["r²SCAN and HSE06 on the channel's crystal in our DFT code (8 atoms): 46 s on 16 vCPUs (Intel Xeon).", "melt, quench and vibrations of the glass with PET-MAD, 6 runs (104 atoms): 822 to 900 s each on 4 vCPUs (Intel Xeon).", "r²SCAN relaxation of the glass in our DFT code, 6 runs (104 atoms): 122 to 902 s each on 16 vCPUs (AMD EPYC, Intel Xeon).", "levels of the glass in our DFT code, once with HSE06 and twice with dielectric-dependent PBE0, 6 runs (104 atoms): 188 to 591 s each on 16 vCPUs (AMD EPYC, Intel Xeon).", "melt and quench of the insulator on the channel with PET-MAD, 10 runs (230 atoms): 764 to 1,260 s each on 16 vCPUs (AMD EPYC).", "r²SCAN relaxation of the stack in our DFT code, 10 runs (230 atoms): 311 to 726 s each on 16 vCPUs (AMD EPYC, Intel Xeon)."]}